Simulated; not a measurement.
{"formula": "LiYbP4O12", "space_group": "C2/c", "property": "lattice thermal conductivity", "of": {"temperature_K": 600}, "method": {"name": "the phonons' Boltzmann equation with three-phonon, four-phonon and isotope scattering but none by spins, and wave-like tunnelling between branches, on forces from r²SCAN", "program": "The DFT code, phono3py 4.13 and FourPhonon 1.3, with our own scripts for the force constants", "known_error": "In our test of r²SCAN near 300 K on 7 crystals with such strongly damped phonons, it was typically a factor of 1.4 from the measured value, and mostly too low. None of those was a metal or a magnet, or held hydrogen."}, "notes": ["The conductivity is a mean over directions, for the perfect lattice as it is at 0 K, whether or not that survives to this temperature.", "The force constants were fitted to the forces in 70 randomly displaced supercells, with Born charges found by perturbation theory with PBEsol+U, on the crystal as relaxed in that, with a U of 5.4 eV on Yb.", "The forces are those of the ferromagnetic state that was calculated, at 0 K. Heat that the spins carry is left out, and so is their scattering of phonons. That scattering would lower the lattice's part, above all where the spins are disordered. In our test at 300 K, MnF₂, MnO and MnTe, and NiO and Fe₂O₃ with a U, came out at 0.7 to 1.4 times their measured conductivities, but Cr₂O₃ at 3.4 times.", "The strongest bonds set the cubic forces' share, which says little of a loosely held atom.", "The carriers' medians are weighted by the heat that each mode carries, and that of the free path needn't be the product of the other two. These medians follow whichever modes still carry the heat, so more scattering can raise them.", "Branches are counted from the lowest at each wavevector.", "The phonons' mesh has 150 wavevectors, and a listed mode's share of the heat is that of all its equivalent wavevectors together. The modes nearest Γ also stand for the longer waves that the mesh misses, so their shares, and those of the lowest frequencies, depend on the mesh. The four-phonon rates are sampled at random, so the lifetime and share of a mode that is scattered mostly that way can be far off.", "Tunnelling between branches is in the conductivity, and is left out of the shares of the heat and of the medians.", "An element's sites are numbered in the order in which the structure lists them.", "The heat capacity and the diffusivity too are the vibrations' alone.", "Wavevectors q are in the reciprocal axes of the conventional cell.", "The values leave out spin–orbit coupling.", "The remaining notes are on the crystal's structure and ground state.", "r²SCAN binds trivalent Yb too weakly, by about 0.6 eV for each Yb atom beyond its usual error, and divalent YbCl₂ by 0.4, in our tests against measurement. It also puts Yb's filled 4f levels too high, which narrows the gap of a compound of divalent Yb or closes it.", "Beside the open 4f shell of trivalent Ce, Eu or Yb, the gap in r²SCAN usually opens at the 4f levels, and was 4 to 8 times too narrow in our tests on five oxides.", "With spin–orbit coupling a gap in r²SCAN is usually too narrow, so it needn't be nearer the real one than the gap without.", "r²SCAN can choose the wrong magnetic order, or give one to a crystal that really has none."], "caution": "Some of these results are doubtful; see the notes after them.", "values": {"conductivity_W_per_m_K": 1.4, "conductivity_by_axis_W_per_m_K": {"a": 1.4, "b": 1.5, "c": 1.2}, "principal_conductivities_W_per_m_K": [1.2, 1.5, 1.7], "isotopically_pure_conductivity_W_per_m_K": 1.5, "conductivity_in_100_nm_grains_W_per_m_K": 1.3, "conductivity_by_axis_within_one_100_nm_grain_W_per_m_K": {"a": 1.3, "b": 1.4, "c": 1.1}, "frequency_below_which_heat_is_carried_in_100_nm_grains_cm-1": {"50%": 61, "90%": 949}, "percent_of_heat_by_the_lowest_three_branches_in_100_nm_grains": 58, "lattice_thermal_diffusivity_mm2_per_s": 0.5, "isochoric_heat_capacity_MJ_per_m3_K": 2.89, "heat_carriers": {"median_free_path_nm": 6.0, "median_speed_km_per_s": 2.8, "median_lifetime_ps": 2.2, "percent_of_heat_capacity_that_carries_half_the_heat": 0.64}, "frequency_below_which_heat_is_carried_cm-1": {"50%": 54, "90%": 774}, "percent_of_heat_by_frequency_cm-1": {"0 to 200": 79, "200 to 400": 5, "400 to 600": 6, "600 to 800": 2, "800 to 1000": 3, "1000 to 1200": 5, "over 1200": 2}, "percent_of_heat_by_branch": {"1": 16, "2": 26, "3": 21, "4": 3, "5": 2, "6": 1, "7 to 108": 30}, "modes_that_carry_the_most_heat": [{"branch": 3, "at": "q = (1/3, 0, 0)", "equivalent_wavevectors": 2, "frequency_cm-1": 51, "speed_km_per_s": 5.5, "lifetime_ps": 7.7, "percent_of_heat": 5.7}, {"branch": 2, "at": "q = (2/5, 0, −1/5)", "equivalent_wavevectors": 2, "frequency_cm-1": 26, "speed_km_per_s": 2.9, "lifetime_ps": 21, "percent_of_heat": 4.5}, {"branch": 3, "at": "q = (1/15, 0, −1/5)", "equivalent_wavevectors": 2, "frequency_cm-1": 41, "speed_km_per_s": 5.1, "lifetime_ps": 6.8, "percent_of_heat": 4.0}, {"branch": 2, "at": "q = (1/15, 0, −1/5)", "equivalent_wavevectors": 2, "frequency_cm-1": 25, "speed_km_per_s": 3.1, "lifetime_ps": 14, "percent_of_heat": 3.3}, {"branch": 2, "at": "q = (2/5, 1/5, −1/5)", "equivalent_wavevectors": 4, "frequency_cm-1": 49, "speed_km_per_s": 4.0, "lifetime_ps": 3.9, "percent_of_heat": 3.0}, {"branch": 3, "at": "q = (2/5, 0, −1/5)", "equivalent_wavevectors": 2, "frequency_cm-1": 47, "speed_km_per_s": 5.1, "lifetime_ps": 4.1, "percent_of_heat": 2.6}, {"branch": 3, "at": "q = (0, 1/5, 0)", "equivalent_wavevectors": 2, "frequency_cm-1": 54, "speed_km_per_s": 5.2, "lifetime_ps": 2.9, "percent_of_heat": 2.5}, {"branch": 2, "at": "q = (1/3, 1/5, 0)", "equivalent_wavevectors": 4, "frequency_cm-1": 48, "speed_km_per_s": 3.2, "lifetime_ps": 5.0, "percent_of_heat": 2.5}], "heat_capacity_weighted_anharmonic_linewidth_percent_of_frequency": 4.2, "cubic_forces_at_classical_thermal_displacements_percent_of_harmonic": 18, "four_phonon_percent_of_heat_carrying_phonons_scattering": 21, "tunnelling_percent_of_conductivity": 40}, "structure": {"cell": {"a": 16.169, "b": 7.014, "c": 9.499, "beta": 125.98}, "sites": [["Li", "4e", 0, 0.2067, 0.25], ["Yb", "4e", 0, 0.702, 0.25], ["P", "8f", 0.1365, 0.0528, 0.1573], ["P", "8f", 0.1454, 0.3496, 0.5969], ["O", "8f", 0.0642, 0.0039, 0.2018], ["O", "8f", 0.0693, 0.4178, 0.4156], ["O", "8f", 0.1122, 0.2172, 0.0398], ["O", "8f", 0.1269, 0.3807, 0.7311], ["O", "8f", 0.1557, 0.1254, 0.5765], ["O", "8f", 0.2451, 0.0783, 0.3406]], "relaxed_in": "r²SCAN", "starting_structure": "a measured one from the Crystallography Open Database"}, "ground_state": {"method": "r²SCAN", "program": "dft", "energy_above_hull_meV_per_atom": 0, "magnetic_order": "ferromagnetic", "kind_of_order_is_decided_in_this_method": false}, "notes_on_the_results": {"notes": ["The direction of the lowest principal value lies 8° from c.", "The conductivity would be 20% higher without four-phonon scattering, and unchanged in the relaxation-time approximation.", "Our own correction for the longest sound waves, which phono3py's mesh samples poorly, gives 10% of the conductivity.", "The grains' walls are taken to scatter every phonon. The conductivity in grains includes 0.58 W/(m K) of tunnelling, which was calculated again with the walls' scattering added to the modes' widths. The values by axis within one grain include tunnelling.", "Tunnelling isn't calculated again for the mean values without four-phonon scattering and with one isotope of each element, but is held at 0.58 W/(m K).", "By the fitted force constants, the lowest optical mode at Γ is 68 cm⁻¹, moving the atoms mostly along b, with 46% of its kinetic energy on Yb, 33% on O (11% on O2) and 20% on P (13% on P2); and the lowest mode of the waves that double the cell, at q = (1, 0, 1/2), is 45 cm⁻¹, moving the atoms mostly along b, with 38% of its kinetic energy on Yb, 37% on O and 24% on P (12% on P2 and 11% on P1). A mode can be low because its atoms are heavy, so these shares needn't show which atom is held most loosely.", "At 600 K its phonons are strongly damped. Heat then also shifts their frequencies, which is left out, and can change the value by a third or more.", "The fitted force constants give no imaginary phonon.", "Its stability wasn't tested further by a spectrum from frozen waves.", "The remaining notes are on the crystal's structure and ground state.", "The magnetic order is undecided, since the lowest states are too close to rank with confidence."]}, "run_times": {"this_property": ["Drawing of randomly displaced supercells: 6 s on 4 vCPUs (AMD EPYC).", "r²SCAN single point, 74 runs (spin-polarised): from 29 s (108 atoms, 4 k-points) to 9.5 min (180 atoms, 9 k-points) on 16 vCPUs, summing to 3.9 h.", "PBEsol+U single point, 2 runs (36 atoms, 24 k-points, spin-polarised): 1.9 to 2.1 min each on 4 vCPUs (Intel Xeon).", "PBEsol+U single point (36 atoms, 96 k-points, spin-polarised): 44 s on 16 vCPUs (Intel Xeon).", "PBEsol+U search for the lowest filling of the orbitals (36 atoms, 8 k-points, spin-polarised, light settings): 8.6 min on 4 vCPUs (Intel Xeon).", "PBEsol+U relaxation (36 atoms, 24 k-points, spin-polarised, 9 steps): 2.3 min on 16 vCPUs (Intel Xeon).", "PBEsol+U single point with band energies, 2 runs (36 atoms, 96 k-points, spin-polarised): 31 s (bands at 24 k-points) and 86 s (bands at 74 k-points) on 16 vCPUs.", "PBEsol+U DFPT permittivity and Born charges with their ground state (36 atoms, 36 k-points, 48-point k-mesh for the field's response in a reduced basis, spin-polarised): 15 min on 16 vCPUs (Intel Xeon).", "phono3py and FourPhonon, phonon Boltzmann transport with three-phonon scattering and randomly sampled four-phonon processes, after a fit of force constants to given forces (36 atoms, 150 three-phonon q-points): 11 min on 16 vCPUs (Intel Xeon).", "Together these used 72 vCPU-hours."]}}